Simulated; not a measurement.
{"formula": "SbF3", "space_group": "Imm2", "property": "spin–orbit splittings at the band edges", "method": {"name": "r²SCAN with spin–orbit coupling", "program": "dft", "known_error": "In our tests on 11 semiconductors with no atom heavier than tellurium, r²SCAN's split-off energies were typically 5% under the measured ones (in Carrier and Wei, arXiv:cond-mat/0403409), while its gaps are usually too narrow, and its spin splittings have had only one test against measurement (Sakano et al., arXiv:1205.3005)."}, "notes": ["The bands, and so the gap, were made self-consistent with spin–orbit coupling, with no atom moved.", "Coordinates of k are in the reciprocal axes of the conventional cell.", "The remaining notes are on the crystal's structure and ground state.", "The gap of a halide in r²SCAN+rVV10 is typically 25 to 35% too narrow, by our tests."], "values": {"r²SCAN_gap_without_the_coupling_eV": 5.73, "r²SCAN_gap_with_the_coupling_eV": 5.64, "valence_top_at": "zone-boundary point k = (0.5, 0.5, 0.5)", "conduction_bottom_at": "near k = (0, 0.85, 0)", "valence_spin_splitting_meV": 10, "conduction_spin_splitting_meV": 130, "conduction_spin_splitting_coefficient_α_eV_Å": 0.47}, "measured": ["Measured on SbF3 (Ama2): optical gap 4.3 eV (UV-vis-NIR absorption edge)."], "structure": {"cell": {"a": 3.994, "b": 6.604, "c": 4.648}, "sites": [["Sb", "2a", 0, 0, 0], ["F", "2b", 0, 0.5, 0.3381], ["F", "4d", 0, 0.219, 0.7204]], "relaxed_in": "r²SCAN+rVV10", "starting_structure": "a calculated one from the Alexandria database"}, "ground_state": {"method": "r²SCAN+rVV10", "program": "dft", "energy_above_hull_meV_per_atom": 7, "magnetic_order": "none"}, "notes_on_the_results": {"notes": ["Without the coupling, neither edge is a threefold level that lies clear of the other bands, so no split-off energy is given.", "Spins at the valence edge: the band's two branches lie 9.9 meV apart. The edge is a valley away from the k-points at which time reversal makes them meet, so it has no linear coefficient. Of such points the band comes nearest to the edge at the zone-boundary point k = (0.5, 0, 0.5), 138 meV lower, near which its branches part by 2αk, with α of 0.07 eV Å roughly along [2 0 −1], under 0.05 along [0 1 0], and next to nothing at right angles to both.", "Spins at the conduction edge: the band's two branches lie 125 meV apart. The edge lies 0.139 Å⁻¹ from the zone-boundary point k = (0, 1, 0), where time reversal makes them meet, and 39 meV lower than the band there. Near that point they part by 2αk, with a linear coefficient α of 0.47 eV Å along [0 1 0] and next to nothing across it. The spins keep mostly to one axis, along [1 0 0]. Their component along it makes up 100% of their squared length, with each direction of k weighted by its splitting squared. Rashba's pattern makes up 55% of the spins' squared length, with the same weights.", "The remaining notes are on the crystal's structure and ground state.", "The crystal lies 7 meV per atom above another structure of this formula, a measured one (COD 1527327) in space group Ama2."]}, "run_times": {"this_property": ["r²SCAN single point, 2 runs (4 atoms): 5 s (144 k-points) and 6 s (600 k-points) on 4 vCPUs (Intel Xeon).", "r²SCAN single point with band energies, 2 runs (4 atoms, 144 k-points): 4 s (bands at 9 k-points) and 8 s (bands at 172 k-points) on 4 vCPUs (Intel Xeon).", "r²SCAN+SOC single point with band energies (4 atoms, 144 k-points, with a search for the band edges over many further k-points): 15 s on 4 vCPUs (Intel Xeon).", "Together these used 2.5 vCPU-minutes."]}}